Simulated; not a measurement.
{"material": "amorphous C₇₈H₁₆Si₆ at 2.163 g/cm³", "nominal_atomic_percent": {"C": 78.0, "H": 16.0, "Si": 6.0}, "how_its_cells_were_made": "Learned potentials (NEPs) cooled 6 melts of about 113 atoms (starting temperature 4000 K) at 35 to 140 K/ps, at the stated density. Of several coolings of each, the amorphous one of lowest energy was annealed by the learned potential PET-MAD. The amorphous ones were 6 from NEP89. VASP, in r²SCAN+rVV10 without spin, then relaxed each glass's atoms at 0 K. Springs hindered gas molecules from forming while it was hot. The density is an input. So fast a quench leaves far more dangling bonds than a real film has, and the composition may really crystallise or unmix.", "cells": 6, "density": {"method": "It's an input.", "g_per_cm3": 2.16}, "pressure": {"method": "The static pressure at that density, in r²SCAN+rVV10 by our DFT code.", "known_error": "It was within 1.5 GPa of VASP's in 19 films. It depends on the quench, and isn't a prediction of a deposited film's stress.", "gpa": 1.0}, "thermal_conductivity": {"method": "Calculated by the harmonic theory of Allen and Feldman, in r²SCAN+rVV10 without spin, by our plane-wave PAW DFT code. That relaxed each cell's atoms again at its volume, to 0.003 eV/Å, and found its force constants by perturbation theory, at 500 eV and the k-point (¼, ¼, ¼). They were interpolated to 4×4×4 wavevectors. The long-ranged forces of the Born charges are left out in every cell, where the filled and empty levels at that k-point, which may be a defect's, lie within 0.5 eV, and the levels there are smeared by 0.05 eV. A mode's diffusivity sums its couplings to the others by the heat flux, and we gave that sum's delta function a Gaussian's standard deviation of 2.4 to 2.5 meV, which is four spacings of the lower half of the modes. The modes have Bose–Einstein statistics, and the structure is frozen at every temperature. Anharmonicity, the long free paths of sound waves, any electrons' heat and a film's interfaces are left out.", "known_error": "It failed its check, and can read far too low. For 17 films of silicon nitride, silicon and carbon at room temperature, it gave a median 0.7 of the measured value, and 0.4 to 1.0 for eight in ten. It told them apart no better than one constant does. Hydrogenated silicon came out at a third of the measured value, and a bulk diamond-like carbon at under a tenth. Three carbon films read 0.8 to 1.5 at room temperature, and 0.4 to 0.9 at 100 K.", "numerical_tests": "In tests on ten networks' cells, more k-points moved the value at 300 K by 1% or less, and the Born charges' forces by up to 3%. Twice the atoms raised silicon's by 11%. VASP's force constants, with our own sum, agreed within about 1% in one cell.", "cautions": ["Some of these results are doubtful; see the notes after them."], "at_300_k_w_per_m_k": 1.31, "its_standard_error_over_the_cells": 0.03, "by_cell_at_300_k_w_per_m_k": {"1": 1.3, "2": 1.26, "3": 1.4, "4": 1.38, "5": 1.31, "6": 1.22}, "thermal_diffusivity_at_300_k_mm2_per_s": 0.74, "by_temperature_w_per_m_k": {"100 K": 0.399, "150 K": 0.675, "200 K": 0.924, "250 K": 1.14, "300 K": 1.31, "400 K": 1.57, "500 K": 1.74, "600 K": 1.85}, "notes_on_the_results": {"cautions": ["In every cell, halving or doubling the Gaussian changes the value at 100 K by 12 to 19%."]}}, "minimum_thermal_conductivity": {"method": "Cahill and Pohl's formula, for comparison, with the speeds of sound from Voigt's averages of VASP's r²SCAN+rVV10 elastic constants. For those a learned potential proposed how the ions follow a strain.", "known_error": "For 17 films, the value at 300 K was a median 0.75 of the measured one, and 0.55 to 1.5 for eight in ten. It told them apart no better than one constant does.", "longitudinal_and_transverse_speeds_km_per_s": [10.7, 6.3], "at_300_k_w_per_m_k": 1.8, "at_high_temperature_w_per_m_k": 3.1}, "thermodynamics": {"method": "Our harmonic sums over the same r²SCAN+rVV10 modes of our DFT code, at constant volume.", "known_error": "They weren't checked against measurements. They leave out anharmonicity, expansion, the glass transition and the configurational entropy.", "heat_capacity_j_per_g_k": {"100 K": 0.161, "150 K": 0.32, "200 K": 0.49, "250 K": 0.659, "300 K": 0.819, "400 K": 1.1, "500 K": 1.32, "600 K": 1.49}, "vibrational_entropy_at_300_k_j_per_k_and_mole_of_atoms": 6.14, "zero_point_energy_mev_per_atom": 178.0}, "vibrations": {"method": "Our sums over the same harmonic r²SCAN+rVV10 modes and Allen–Feldman diffusivities of our DFT code, with the cells pooled. A participation ratio is 1 where all atoms share a mode's energy equally.", "known_error": "They weren't checked against measurements. In four cells of various glasses, VASP's wavenumbers agreed within about 5 cm⁻¹ (root mean square). So small a cell describes the lowest band poorly, and overstates a localised mode's participation ratio.", "columns": ["per cent of the modes", "their mean diffusivity in mm²/s", "per cent of the conductivity at 300 K", "their mean participation ratio at Γ"], "by_wavenumber_per_cm": {"0 to 200": [4.5, 1.417, 22.7, 0.33], "200 to 400": [12.6, 0.884, 34.4, 0.35], "400 to 600": [14.5, 0.681, 22.9, 0.43], "600 to 800": [16.0, 0.535, 13.4, 0.41], "800 to 1000": [11.5, 0.4, 4.5, 0.3], "1000 to 1200": [11.1, 0.258, 1.6, 0.25], "1200 to 1400": [13.3, 0.123, 0.5, 0.2], "1400 to 1600": [9.8, 0.057, 0.1, 0.11], "1600 to 1800": [1.4, 0.024, 0.0, 0.05], "2200 to 2400": [0.3, 0.0, 0.0, 0.01], "2800 to 3000": [1.0, 0.001, 0.0, 0.01], "3000 to 3200": [3.2, 0.001, 0.0, 0.01], "3200 to 3400": [0.8, 0.0, 0.0, 0.01]}}, "run_times": ["r²SCAN+rVV10 relaxation, perturbation theory and Allen–Feldman sums in our DFT code, 6 runs (111 to 113 atoms): 382 to 446 s each on 16 vCPUs (AMD EPYC)."]}